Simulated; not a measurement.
{"formula": "SrCoIrAs2", "space_group": "I-4m2", "property": "electric field gradients and quadrupole couplings", "method": {"name": "r²SCAN", "program": "dft", "known_error": "These runs use the DFT code's usual PAW data, as the ground state did."}, "notes": ["The gradients are for atoms at rest. Vzz is the tensor's principal value of largest size. A coupling is the size of eQVzz/h, for the isotope's tabulated quadrupole moment Q (Stone, IAEA, INDC(NDS)-0833, 2021).", "Spin–orbit coupling is left out, which can move the gradients at and beside Ir. In our tests it moved some heavy elements' by next to nothing, and Bi's in Bi₂Se₃ by over half.", "The gradients are those of the magnetic state, whose order, uneven filling of the orbitals or slight distortion can give a site a gradient or an asymmetry that the structure's symmetry forbids. Where it makes a site's atoms differ, the largest is given. An NQR line leaves out the hyperfine field of that order, which would split it.", "The remaining notes are on the crystal's structure and ground state.", "r²SCAN puts the magnetic metals Cr, Fe and Co too low in energy beside many of their compounds, so one that has been made can seem unstable, most of all where that element is among its competing phases.", "r²SCAN can give a metal moments that are too large, or that the real one lacks, and can choose the wrong order."], "caution": "Some of these results are doubtful; see the notes after them.", "structure": {"cell": {"a": 4.084, "c": 11.694}, "sites": [["Sr", "2a", 0, 0, 0], ["Co", "2c", 0, 0.5, 0.25], ["Ir", "2d", 0, 0.5, 0.75], ["As", "4e", 0, 0, 0.3584]], "relaxed_in": "r²SCAN", "starting_structure": "a calculated one from the Alexandria database"}, "values": {"sites": {"Sr": {"Vzz_1e21_V_per_m2": -2.39, "asymmetry": 0.03, "isotope": "87Sr", "quadrupole_coupling_size_MHz": 17.6, "highest_NQR_line_MHz": 2.93}, "Co": {"Vzz_1e21_V_per_m2": 0.78, "asymmetry": 0.03, "isotope": "59Co", "quadrupole_coupling_size_MHz": 7.94, "highest_NQR_line_MHz": 1.7}, "Ir": {"Vzz_1e21_V_per_m2": 8.34, "asymmetry": 0.05, "Vzz_axis": "along c", "isotope": "191Ir", "quadrupole_coupling_size_MHz": 165, "highest_NQR_line_MHz": 82.3}, "As": {"Vzz_1e21_V_per_m2": 0.8, "asymmetry": 0.78, "isotope": "75As", "quadrupole_coupling_size_MHz": 6.01, "highest_NQR_line_MHz": 3.3}}}, "ground_state": {"method": "r²SCAN", "program": "dft", "energy_above_hull_meV_per_atom": 50, "magnetic_order": "antiferromagnetic"}, "notes_on_the_results": {"notes": ["By Löwdin's projections in the DFT code, Ir's d orbitals hold 8.14 electrons, and dxy + dx²−y² − (dxz + dyz)/2 − dz² is −0.15, with z along the axis of Vzz. These counts move charge from anions to cations, so they compare only between sites with like neighbours, and to about 0.03 electron. A positive imbalance makes Vzz more positive, but uneven p orbitals, which aren't counted, often outweigh it.", "The gradient at Ir is less sure than the known error says.", "At Sr, Co and As, a coarser mesh of k-points may change the gradient by up to a quarter, or by 0.04 × 10²¹ V/m² where it is small."]}, "run_times": {"this_property": ["r²SCAN single point with electric field gradients (10 atoms, 2,058 k-points, spin-polarised): 1.8 min on 16 vCPUs (Intel Xeon).", "r²SCAN single point with electric field gradients on a coarser k-mesh as a check (10 atoms, 972 k-points, spin-polarised): 1.9 min on 16 vCPUs (Intel Xeon).", "r²SCAN single point (10 atoms, 560 k-points, spin-polarised): 80 s on 16 vCPUs (AMD EPYC).", "Together these used 80 vCPU-minutes."]}}